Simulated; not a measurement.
{"formula": "Na5OsO6", "space_group": "C2/m", "property": "dielectric response", "method": {"name": "PBEsol+U (U = 2.5 eV on Os) perturbation theory, at 0 K, in its magnetic order", "program": "dft", "known_error": "In our tests of PBEsol on magnetic insulators, nearly all with a U, the electronic permittivity was typically 17% above the measured one (17 crystals, whose mean errors ran from 5 to 40%), and the static one typically 15% off, mostly too high, and at worst by about 43% (19, many measured at room temperature), but no tested crystal had a moment on a 4d or 5d metal."}, "notes": ["The indices and the reflectance, at normal incidence, hold well below the gap and above the vibrations, and the polarisability is by Clausius and Mossotti's relation. A single permittivity is a mean over directions, and the single index and the reflectance follow from the mean electronic permittivity. The principal indices are listed lowest first, and the birefringence is their spread.", "Tensors have x along a and y in the plane of a and b, and a Born tensor is that of the atom at its site's listed position, with a row for each direction of the field. An element's sites are numbered in the structure's order.", "The listed frequencies are harmonic, at Γ and transverse, with each degenerate set given once. Stability away from Γ wasn't calculated.", "The values leave out spin–orbit coupling.", "The remaining notes are on the crystal's structure and ground state.", "The magnetic orders were compared without spin–orbit coupling, which is strong on Os, and can change which is lowest.", "r²SCAN can choose the wrong magnetic order, or give one to a crystal that really has none."], "caution": "Some of these results are doubtful; see the notes after them.", "values": {"static_permittivity": 18.2, "electronic_permittivity": 8.9, "ionic_permittivity": 9.29, "refractive_index": 2.98, "principal_refractive_indices": [2.152, 2.818, 3.757], "birefringence": 1.605, "reflectance_below_the_gap": 0.248, "electronic_polarisability_Å3_per_formula_unit": 24.8, "static_permittivity_tensor": [[21.2, 0, -2.7], [0, 20.6, 0], [-2.7, 0, 12.7]], "electronic_permittivity_tensor": [[7.91, 0, 0.32], [0, 14.1, 0], [0.32, 0, 4.66]], "born_charges_e": [{"site": "Na1", "mean": 1.14, "tensor": [[1.39, 0, 0.11], [0, 0.57, 0], [0.08, 0, 1.47]]}, {"site": "Na2", "mean": 1.18, "tensor": [[0.8, 0, -0.08], [0, 1.2, 0], [-0.03, 0, 1.53]]}, {"site": "Na3", "mean": 0.99, "tensor": [[1.34, 0, 0.03], [0, 1.15, 0], [-0.02, 0, 0.47]]}, {"site": "Os", "mean": 6.3, "tensor": [[7.18, 0, 0.02], [0, 5.81, 0], [-0.22, 0, 5.9]]}, {"site": "O1", "mean": -2.05, "tensor": [[-2.93, 0, 0.93], [0, -1.31, 0], [0.93, 0, -1.91]]}, {"site": "O2", "mean": -1.92, "tensor": [[-1.75, 0.72, -0.47], [0.98, -2.12, 1.08], [-0.41, 0.89, -1.89]]}], "infrared_active_frequencies_cm-1": [71, 143, 160, 204, 215, 223, 247, 249, 256, 317, 327, 327, 370, 410, 412, 534, 542, 627], "permittivity_that_each_adds": [3.13, 0.48, 0.64, 0.05, 0.12, 0.0, 0.38, 0.39, 0.93, 0.0, 0.1, 0.35, 0.72, 0.31, 0.45, 0.47, 0.42, 0.35], "other_optical_frequencies_cm-1": [162, 183, 190, 229, 231, 240, 264, 278, 300, 433, 440, 454, 529, 549, 724], "highest_polar_longitudinal_frequency_cm-1": 696}, "structure": {"cell": {"a": 5.637, "b": 9.681, "c": 5.546, "beta": 110.55}, "sites": [["Na", "2a", 0, 0, 0], ["Na", "4g", 0, 0.3234, 0], ["Na", "4h", 0, 0.1676, 0.5], ["Os", "2d", 0, 0.5, 0.5], ["O", "4i", 0.2998, 0, 0.7033], ["O", "8j", 0.2116, 0.3595, 0.717]], "relaxed_in": "r²SCAN", "starting_structure": "a calculated one from the Materials Project"}, "ground_state": {"method": "r²SCAN", "program": "dft", "energy_above_hull_meV_per_atom": 0, "magnetic_order": "antiferromagnetic"}, "notes_on_the_results": {"notes": ["In r²SCAN the gap is under 0.3 eV, so the crystal was relaxed again in PBEsol+U, with a U of 2.5 eV on Os. These results are for that crystal, and the structure that is given is the one from which it began. The new cell is 1.0% larger, and its gap on the k-mesh is 0.30 eV.", "The k-mesh may be coarse for the vibrations. It wasn't refined further, since a small error in their forces would change the static permittivity by under 4%.", "The least direct gap is only 0.34 eV in PBEsol+U, whose gaps are usually too narrow, so the electronic permittivity and the figures that grow with it may be too large. In our tests r²SCAN's ε∞ was 7% above measurement in GaAs, but 29% in Cu₂O, whose band edge has d states.", "Of the 9.29 that the ions add to the mean permittivity, 3.13 comes from the vibration at 71 cm⁻¹ (kinetic energy 90% Na) and 0.93 from that at 256 cm⁻¹ (49% Na and 49% O). The polar vibrations' mean frequency, weighted by what each adds and taken over inverse squares, is 114 cm⁻¹.", "The lowest optical vibration's kinetic energy is 90% Na, and the highest one's 100% O.", "With so narrow a gap the electronic permittivity can be far off.", "The structure's symmetry forbids piezoelectricity.", "A separate calculation in HSE06, on the structure that is given, gave a mean electronic permittivity of 3.66. HSE06 was usually the nearer to measurement in our tests on magnets, so this record's electronic permittivity and indices may be too high by more than its known error says. But with so narrow a gap HSE06's can be far off too.", "The remaining notes are on the crystal's structure and ground state.", "Without a U, the gap in r²SCAN of a compound with moments on an open d shell can be several times too narrow."]}, "run_times": {"this_property": ["PBEsol+U single point, 4 runs (24 atoms, spin-polarised): from 11 s (24 k-points, light settings) to 15 s (32 k-points) on 4 vCPUs (AMD EPYC), summing to 50 s.", "PBEsol+U single point, 2 runs (24 atoms, spin-polarised): 13 s (144 k-points) and 15 s (192 k-points) on 16 vCPUs (AMD EPYC).", "PBEsol+U search for the lowest filling of the orbitals, 2 runs (24 atoms, 12 k-points, spin-polarised, light settings): 6 to 49 s each on 4 vCPUs (AMD EPYC).", "PBEsol+U relaxation (24 atoms, 75 k-points, spin-polarised, 6 steps): 16 s on 16 vCPUs (AMD EPYC).", "PBEsol+U single point with band energies, 2 runs (24 atoms, 144 k-points, spin-polarised): 18 s (bands at 47 k-points) and 35 s (bands at 164 k-points) on 16 vCPUs (AMD EPYC).", "PBEsol+U DFPT Γ-point phonons, permittivity and Born charges with their ground state (24 atoms, 144 k-points, further k-points of its own for the field's response, spin-polarised): 4.8 min on 16 vCPUs (AMD EPYC).", "Together these used 1.8 vCPU-hours."]}}